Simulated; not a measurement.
{"formula": "TiFeRuGa", "space_group": "I-4m2", "property": "altermagnetism and spin splitting", "method": {"name": "r²SCAN", "program": "dft", "known_error": "Its classing of a given order agreed with a second analysis for all 137 antiferromagnets in our tests, so it is as sure as the calculated order and structure."}, "notes": ["The remaining notes are on the crystal's structure and ground state.", "r²SCAN puts the magnetic metals Cr, Fe and Co too low in energy beside many of their compounds, so one that has been made can seem unstable, most of all where that element is among its competing phases.", "A non-collinear magnetic order, of which none was calculated, may be lower.", "r²SCAN can give a metal moments that are too large, or that the real one lacks, and can choose the wrong order."], "caution": "The crystal's structure or ground state is in some doubt; see the notes after the results.", "values": {"is_altermagnet": false, "largest_spin_moment_within_a_sphere_μB": 1.91}, "structure": {"cell": {"a": 4.161, "c": 6.188}, "sites": [["Ti", "2a", 0, 0, 0], ["Fe", "2c", 0, 0.5, 0.25], ["Ru", "2d", 0, 0.5, 0.75], ["Ga", "2b", 0, 0, 0.5]], "relaxed_in": "r²SCAN", "starting_structure": "a calculated one from the Open Quantum Materials Database"}, "ground_state": {"method": "r²SCAN", "program": "dft", "energy_above_hull_meV_per_atom": 89, "magnetic_order": "antiferromagnetic"}, "notes_on_the_results": {"notes": ["In the calculated order, spins are opposed in all of the Fe–Fe pairs at 4.16 Å and in half at 4.27 Å. The real crystal's pattern can be another.", "It isn't an altermagnet, since a translation takes one spin's atoms to the other's, which makes the two spins' bands the same at every k-point. None of the orders that were searched is one.", "The remaining notes are on the crystal's structure and ground state.", "The crystal's relaxation began in space group F-43m with 4 atoms in the primitive cell, and didn't keep that symmetry.", "Against the structure on which the magnetic orders were first compared, the lowest one's relaxation strains the crystal by up to 3.7%."]}}